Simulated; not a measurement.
{"material": "amorphous SiO₂/largely crystalline HfO₂ with an oxide layer of Pm, at 10.9×10¹⁴ cations/cm²", "family": "thinner and thicker dipole layers between amorphous silica and largely crystalline hafnia", "design": {"dopant": "Pm", "codopant": null, "share": 50, "cations": 12}, "added_cations_1e14_per_cm2": {"Pm": 10.88}, "method": "Learned potentials made this structure. NEP89 quenched the two films, and PET-MAD relaxed them, and then, with every mass set to 25 u, melted the middle of the stack at 5000 K, held it at 3200 K for 4.5 ps, cooled it to 1400 K in 9 ps and then to 100 K, and relaxed it. r²SCAN in our DFT code at 500 eV (PAW, Γ point, dipole correction) then relaxed it for up to 12 steps, towards 0.12 eV/Å. Atoms tagged 0 stayed where the potentials put them, and those tagged 2 moved as one body. The undoped stacks' and crystalline oxides' values were calculated beforehand in our DFT code, with the same PAW files. A threshold shift is the vacuum step of a blank, which is the same stack with a layer of HfO₂, less this stack's. The learned potential is poor for open 4f shells, so it melted La in place of Pm, and only the DFT relaxation tells the two apart. There Pm is trivalent, with its 4f electrons held in the core, so their levels are left out of the gap. The blank's layer has as many cations as this one. What HSE06 adds to the blank is taken from a blank with eight. No cell was tested for whether bonds still join the silica to the hafnia.", "check_against_measurements": "At this dose the method failed its check. With La, Al and Y, mean shifts from the blank were 0.37 V off, where predicting no shift gives 0.29, though the three came out in the measured order. From the stack with no layer, which wasn't the check's zero, they were 0.20 V off. The measured values were interpolated or scaled from other doses, and the other elements and quantities are unchecked at this one. No measured shift was compared for Pm.", "limits": "There is no silicon channel, gate metal or fixed charge, and the layer was put at the interface by hand. The potentials have no explicit long-range electrostatics. PET-MAD's energies favour large dipoles more than r²SCAN's do, so it probably exaggerates differences between layers. The slab's free faces can set its gap. The melt's height is fixed by an assumed volume for each oxide, which the added thickness mostly repeats.", "note": "This is one small glass. Its step scatters from glass to glass by 0.6 to 1.2 V, depending on the layer, so only the mean of many is a prediction. A state's shares are as our DFT code divides it among the atoms, and another division would give other shares.", "caution": "Some of these results are doubtful; see the notes after them.", "zero_of_the_shifts": "The blank only adds HfO₂ to HfO₂, which should shift nothing, yet its vacuum step lies 0.41 ± 0.05 V from that of the stack with no layer, for an unknown cause. So the zero of these shifts is unsure by about that much, and those from the blank were mostly more negative than the measured ones.", "threshold_shift_of_all_cells_V": {"mean": -0.833, "standard_error": 0.078, "cells": 128, "mean_from_the_stack_with_no_layer": -0.423}, "r2SCAN": {"vacuum_step_hafnia_less_silica_eV": -2.236, "slab_gap_eV": 3.697, "highest_filled_state_shares": {"O": 0.95, "Si": 0.02, "Hf": 0.01, "Pm": 0.02}, "lowest_empty_state_shares": {"O": 0.39, "Si": 0.0, "Hf": 0.6, "Pm": 0.0}, "threshold_shift_V": 1.167, "largest_force_left_eV_per_angstrom": 0.812, "dopants": {"Pm": {"effective_coordination_number": 5.59, "oxygen_bond_angstrom": 2.361, "share_of_its_oxygens_on_Si": 0.44, "share_of_its_oxygens_on_Hf": 0.51}}, "Si_O_Si_bridges": 40, "oxygens_on_one_Si": 16, "O_O_bonds": 0}, "HSE06_on_that_structure": {"vacuum_step_hafnia_less_silica_eV": -2.413, "slab_gap_eV": 4.685}, "structure_from_the_learned_potentials": {"cell_angstrom": [10.5, 10.5, 31.0], "elements": "O O Si O Si O Si O O O O Si O Si O O Si O O O O O O Si O O O O Si O O O Si Si Si O O Si O O Si O Si O O Si Si O O Si O Si Si O Si Si O O O O O O O O O O O Si O O Si Si O O Hf Hf O O O Hf Hf O O O O Hf Hf O Hf O Hf Hf O O O O O O O Hf Hf O O O O O O O O O Hf Hf O O O Hf Hf O O Hf O Hf O O O O Hf O Hf Hf O Hf Hf O O O O O Hf O Hf O O O Pm Pm O Pm Pm O O O Pm O O O O O Pm O O O Pm Pm Pm O Pm O O Pm O Pm O O", "tags": "000011001110110101010000001100001000010110110011101011110100011001001010111221221112122122212111212211112111122112121222212221112221122212121221111111111111111111111111111111", "positions_angstrom": [[2.664, 7.051, 7.544], [5.564, 3.476, 8.015], [6.219, 0.589, 7.045], [2.446, 10.055, 8.955], [4.044, 3.156, 11.911], [5.973, 1.048, 10.488], [6.163, 3.412, 6.515], [1.375, 8.033, 5.511], [7.288, 5.411, 13.03], [7.001, 6.819, 10.296], [5.38, 9.595, 12.181], [8.824, 4.387, 7.333], [5.112, 6.743, 12.899], [6.199, 10.261, 16.901], [7.292, 1.156, 8.157], [10.196, 7.603, 12.258], [5.41, 6.345, 6.021], [3.936, 7.13, 9.876], [6.736, 7.254, 5.712], [0.126, 10.405, 10.051], [0.376, 8.959, 7.762], [8.032, 5.595, 8.013], [9.531, 3.603, 8.573], [0.558, 3.048, 8.595], [3.46, 4.846, 8.593], [6.916, 9.828, 6.311], [2.004, 0.193, 17.368], [8.632, 1.733, 10.45], [0.179, 8.973, 6.164], [4.008, 6.889, 5.327], [3.392, 2.081, 8.615], [5.607, 4.732, 5.697], [1.126, 4.112, 11.407], [7.649, 8.38, 6.503], [3.836, 6.4, 8.471], [9.908, 4.815, 6.192], [5.872, 1.86, 6.048], [5.553, 0.701, 12.06], [5.21, 6.528, 7.62], [1.265, 8.118, 10.182], [9.398, 0.324, 10.992], [7.77, 8.082, 8.113], [5.737, 5.342, 13.458], [9.504, 6.875, 9.792], [9.162, 8.438, 5.865], [3.307, 0.58, 7.993], [8.019, 6.816, 9.071], [9.678, 0.48, 12.534], [0.047, 3.911, 12.558], [0.934, 4.253, 6.087], [2.553, 3.772, 12.17], [4.21, 3.451, 8.879], [7.394, 0.865, 9.764], [6.713, 0.049, 18.453], [1.005, 9.383, 9.174], [0.721, 7.964, 13.631], [0.987, 2.714, 5.465], [4.567, 3.482, 10.446], [1.383, 4.032, 7.616], [1.86, 5.415, 5.453], [4.829, 0.07, 7.741], [1.072, 3.11, 10.124], [8.065, 9.945, 10.431], [2.594, 0.757, 6.538], [7.766, 3.491, 6.533], [4.107, 1.55, 12.236], [0.278, 0.039, 5.658], [2.464, 6.873, 5.924], [1.861, 9.051, 13.196], [0.528, 1.597, 7.847], [0.228, 7.02, 10.807], [1.073, 1.298, 6.317], [2.183, 3.396, 21.745], [1.996, 1.515, 20.025], [9.09, 5.412, 21.506], [2.508, 8.69, 25.252], [1.038, 8.694, 23.859], [4.65, 1.522, 19.777], [9.008, 8.702, 23.651], [2.51, 1.689, 25.252], [9.469, 8.781, 21.387], [2.557, 9.097, 20.107], [7.872, 10.069, 21.319], [1.362, 10.442, 25.673], [10.307, 0.025, 22.077], [2.509, 5.187, 25.25], [10.426, 3.44, 24.136], [9.913, 3.425, 21.902], [7.763, 5.192, 25.236], [3.807, 6.939, 25.622], [5.172, 6.941, 24.146], [6.165, 0.129, 20.374], [3.806, 10.44, 25.627], [4.667, 10.47, 21.94], [10.085, 4.525, 16.272], [5.33, 8.601, 20.125], [9.009, 1.691, 23.654], [8.25, 3.601, 17.987], [1.041, 5.189, 23.853], [5.17, 10.441, 24.149], [3.481, 5.014, 21.383], [5.402, 5.106, 15.015], [0.722, 2.687, 18.058], [10.354, 7.002, 22.015], [3.755, 8.695, 23.666], [5.062, 6.877, 22.064], [7.827, 6.671, 16.182], [4.762, 3.366, 21.9], [10.05, 7.092, 17.789], [6.284, 8.692, 23.853], [5.173, 3.44, 24.146], [3.52, 1.813, 21.497], [9.817, 1.729, 19.887], [6.286, 1.689, 23.86], [10.094, 5.058, 19.798], [10.428, 6.941, 24.135], [3.75, 8.455, 21.538], [9.059, 6.944, 25.604], [6.616, 10.439, 25.671], [7.761, 8.692, 25.238], [9.012, 5.193, 23.651], [6.318, 6.674, 20.425], [1.362, 3.441, 25.673], [9.058, 10.444, 25.615], [3.758, 1.688, 23.666], [2.742, 2.552, 15.46], [0.535, 0.478, 18.806], [3.163, 7.21, 17.703], [7.764, 1.69, 25.242], [10.424, 10.444, 24.139], [3.806, 3.436, 25.622], [8.802, 5.595, 17.497], [8.881, 1.478, 21.595], [6.286, 5.192, 23.852], [6.617, 3.444, 25.667], [1.365, 6.938, 25.667], [2.572, 6.801, 21.386], [9.057, 3.442, 25.607], [0.775, 3.343, 20.148], [3.758, 5.187, 23.666], [9.418, 2.594, 16.705], [1.04, 1.692, 23.857], [6.618, 6.943, 25.666], [8.158, 7.307, 20.887], [8.859, 8.757, 16.556], [1.375, 6.87, 19.23], [7.347, 10.424, 15.824], [7.303, 7.656, 12.248], [6.334, 3.518, 19.386], [7.018, 6.026, 18.613], [5.036, 3.914, 12.933], [4.887, 0.721, 16.688], [1.3, 4.328, 14.729], [10.47, 2.246, 14.866], [5.706, 8.693, 16.948], [7.851, 2.77, 15.364], [7.235, 4.931, 21.127], [5.047, 3.714, 17.351], [3.56, 8.109, 11.792], [1.122, 5.674, 10.925], [6.553, 1.393, 13.103], [10.35, 8.735, 14.769], [1.274, 0.47, 15.061], [8.653, 2.578, 13.224], [3.726, 9.326, 18.144], [9.905, 0.552, 17.077], [5.556, 2.608, 15.265], [10.276, 9.256, 19.584], [1.399, 6.549, 13.98], [5.315, 6.265, 16.987], [4.806, 5.379, 19.885], [3.124, 2.491, 17.811], [7.079, 1.89, 20.896], [2.304, 4.591, 19.555]]}, "structure_after_r2SCAN": {"cell_angstrom": [10.5, 10.5, 31.0], "elements": "O O Si O Si O Si O O O O Si O Si O O Si O O O O O O Si O O O O Si O O O Si Si Si O O Si O O Si O Si O O Si Si O O Si O Si Si O Si Si O O O O O O O O O O O Si O O Si Si O O Hf Hf O O O Hf Hf O O O O Hf Hf O Hf O Hf Hf O O O O O O O Hf Hf O O O O O O O O O Hf Hf O O O Hf Hf O O Hf O Hf O O O O Hf O Hf Hf O Hf Hf O O O O O Hf O Hf O O O Pm Pm O Pm Pm O O O Pm O O O O O Pm O O O Pm Pm Pm O Pm O O Pm O Pm O O", "tags": "000011001110110101010000001100001000010110110011101011110100011001001010111221221112122122212111212211112111122112121222212221112221122212121221111111111111111111111111111111", "positions_angstrom": [[2.664, 7.051, 7.544], [5.564, 3.476, 8.015], [6.219, 0.589, 7.045], [2.446, 10.055, 8.955], [3.886, 3.044, 11.837], [5.844, 0.884, 10.32], [6.163, 3.412, 6.515], [1.375, 8.033, 5.511], [7.355, 4.789, 12.774], [7.378, 6.861, 10.503], [5.06, 9.505, 12.087], [8.824, 4.387, 7.333], [5.293, 6.422, 12.956], [5.832, 9.362, 15.871], [7.292, 1.156, 8.157], [10.171, 7.298, 12.147], [5.41, 6.345, 6.021], [3.953, 7.08, 9.894], [6.736, 7.254, 5.712], [0.122, 10.378, 10.034], [0.376, 8.959, 7.762], [8.032, 5.595, 8.013], [9.531, 3.603, 8.573], [0.558, 3.048, 8.595], [3.46, 4.846, 8.593], [6.916, 9.828, 6.311], [1.766, -0.179, 16.669], [8.536, 1.672, 10.549], [0.179, 8.973, 6.164], [4.008, 6.889, 5.327], [3.392, 2.081, 8.615], [5.607, 4.732, 5.697], [1.036, 4.035, 11.314], [7.649, 8.38, 6.503], [3.836, 6.4, 8.471], [9.908, 4.815, 6.192], [5.872, 1.86, 6.048], [5.351, 0.558, 11.856], [5.21, 6.528, 7.62], [1.31, 8.096, 10.197], [9.354, 0.216, 10.944], [7.77, 8.082, 8.113], [5.867, 4.959, 13.374], [9.705, 6.84, 9.474], [9.162, 8.438, 5.865], [3.307, 0.58, 7.993], [8.1, 6.83, 9.102], [9.652, 0.268, 12.495], [-0.122, 3.784, 12.368], [0.934, 4.253, 6.087], [2.42, 3.688, 12.139], [4.21, 3.451, 8.879], [7.341, 0.799, 9.739], [6.545, -0.86, 17.418], [1.028, 9.352, 9.179], [0.693, 7.55, 13.52], [0.987, 2.714, 5.465], [4.53, 3.488, 10.458], [1.383, 4.032, 7.616], [1.86, 5.415, 5.453], [4.829, 0.07, 7.741], [1.085, 2.978, 10.097], [8.057, 9.895, 10.304], [2.594, 0.757, 6.538], [7.766, 3.491, 6.533], [3.924, 1.435, 12.056], [0.278, 0.039, 5.658], [2.464, 6.873, 5.924], [1.841, 8.654, 13.131], [0.528, 1.597, 7.847], [0.272, 6.925, 10.642], [1.073, 1.298, 6.317], [1.975, 3.063, 20.932], [1.791, 1.167, 19.275], [8.76, 5.05, 20.625], [2.192, 8.337, 24.342], [0.722, 8.34, 22.948], [4.424, 1.069, 18.839], [8.692, 8.348, 22.741], [2.194, 1.335, 24.341], [9.09, 8.402, 20.547], [2.111, 8.913, 19.239], [7.512, 9.68, 20.42], [1.046, 10.088, 24.762], [10.0, -0.337, 21.144], [2.193, 4.833, 24.339], [10.11, 3.086, 23.226], [9.584, 3.029, 21.042], [7.447, 4.839, 24.326], [3.491, 6.586, 24.712], [4.856, 6.588, 23.236], [5.903, -0.327, 19.295], [3.49, 10.086, 24.717], [4.416, 10.111, 21.04], [9.586, 4.139, 15.522], [4.866, 8.258, 19.145], [8.693, 1.338, 22.744], [7.935, 3.408, 17.449], [0.725, 4.836, 22.943], [4.854, 10.087, 23.238], [3.195, 4.723, 20.491], [5.857, 4.656, 14.977], [0.6, 2.536, 17.306], [10.025, 6.65, 21.129], [3.438, 8.341, 22.756], [4.734, 6.583, 21.138], [7.904, 6.611, 14.91], [4.554, 3.04, 20.951], [9.501, 6.58, 17.154], [5.968, 8.339, 22.942], [4.857, 3.087, 23.236], [3.342, 1.465, 20.615], [9.651, 1.336, 19.014], [5.97, 1.336, 22.949], [9.951, 4.709, 19.12], [10.112, 6.588, 23.224], [3.38, 8.167, 20.617], [8.743, 6.591, 24.694], [6.3, 10.086, 24.76], [7.445, 8.339, 24.328], [8.696, 4.84, 22.741], [6.006, 6.389, 19.475], [1.046, 3.088, 24.762], [8.742, 10.09, 24.704], [3.442, 1.334, 22.755], [2.704, 2.373, 14.897], [0.444, -0.084, 18.253], [2.512, 6.798, 17.028], [7.448, 1.336, 24.332], [10.108, 10.09, 23.229], [3.49, 3.083, 24.712], [8.234, 5.321, 16.385], [8.593, 1.126, 20.658], [5.97, 4.839, 22.942], [6.301, 3.091, 24.757], [1.049, 6.585, 24.757], [2.245, 6.509, 20.5], [8.741, 3.089, 24.697], [0.563, 3.022, 19.344], [3.442, 4.834, 22.755], [9.157, 2.227, 16.299], [0.724, 1.339, 22.947], [6.302, 6.59, 24.755], [7.835, 6.942, 19.994], [8.685, 8.538, 16.27], [0.867, 6.493, 18.525], [7.023, 9.256, 14.825], [7.572, 7.251, 12.742], [6.019, 3.184, 18.649], [6.53, 5.942, 17.577], [4.829, 3.702, 12.972], [4.704, 0.052, 15.779], [1.051, 3.904, 14.422], [10.229, 1.948, 14.494], [5.035, 7.936, 16.045], [7.573, 2.101, 15.097], [6.897, 4.644, 20.186], [4.64, 3.242, 16.852], [3.699, 7.77, 11.91], [1.134, 5.561, 10.784], [6.398, 1.278, 12.834], [10.247, 8.384, 14.554], [0.771, 0.026, 14.402], [8.473, 2.456, 13.002], [3.327, 8.817, 17.228], [9.714, 0.136, 16.552], [5.296, 2.185, 14.799], [9.928, 8.738, 18.728], [1.358, 6.16, 13.907], [4.47, 5.582, 16.587], [4.515, 5.075, 18.968], [2.819, 1.953, 17.075], [6.869, 1.432, 19.77], [2.053, 4.339, 18.78]]}, "notes_on_the_results": {"known_limit": "Where our DFT code holds a lanthanide's 4f shell in the core, it uses pslibrary's PAW files with an added f projector. That projector was set by agreement with VASP, so a repeat in VASP isn't wholly independent. "}, "run_times": ["melt and quench of 2 cells with the learned potential PET-MAD, 64 runs (174 atoms): 4,081 to 6,000 s each on 4 vCPUs (AMD EPYC).", "r²SCAN relaxation in our DFT code, 128 runs (174 atoms): 169 to 997 s each on 16 vCPUs (AMD EPYC, Intel Xeon).", "HSE06 single point in our DFT code, 4 runs (174 atoms): 548 to 1,548 s each on 16 vCPUs (AMD EPYC, Intel Xeon)."]}